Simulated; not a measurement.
{"formula": "MnFeGe", "space_group": "P-3m1", "property": "Bader charges", "method": {"name": "r²SCAN, with Bader's analysis of the density", "program": "our DFT code", "known_error": "In our tests on over 100 crystals, our DFT code's and VASP's mean charges of an element differed by 0.01 e in the median, and by about 0.3 e at most, in perchlorates, where our DFT code's match a calculation with all the electrons."}, "notes": ["Sites are numbered by element in the order of the structure's list, and are given only where an element's atoms differ by 0.05 e or more.", "A Bader charge is not an oxidation state: in a salt it's usually smaller, and in an alloy it also counts how the atoms share the space.", "Our own script averages the atoms' charges, and gives any maximum of the density on a bond between two like atoms of a non-metal or metalloid to those atoms.", "Electrons between the atoms, as in an electride, count as an atom's unless the density has a maximum there.", "The remaining notes are on the crystal's structure and ground state.", "r²SCAN puts the magnetic metals Cr, Fe and Co too low in energy beside many of their compounds, so one that has been made can seem unstable, most of all where that element is among its competing phases.", "r²SCAN can give a metal moments that are too large, or that the real one lacks, and can choose the wrong order.", "r²SCAN's large moments on Mn made several metals' volumes over 5% too large in our tests."], "caution": "The crystal's structure or ground state is in some doubt; see the notes after the results.", "structure": {"cell": {"a": 4.133, "c": 5.323}, "sites": [["Mn", "1a", 0, 0, 0], ["Mn", "1b", 0, 0, 0.5], ["Fe", "2d", "1/3", "2/3", 0.2015], ["Ge", "2d", "1/3", "2/3", 0.7387]], "relaxed_in": "r²SCAN", "starting_structure": "a calculated one from the Open Quantum Materials Database"}, "values": {"mean_charges_e": {"Mn": 0.56, "Fe": -0.03, "Ge": -0.52}, "charges_of_unlike_sites_e": {"Mn1": 0.5, "Mn2": 0.62}, "mean_basin_volumes_Å3": {"Mn": 11.3, "Fe": 12.1, "Ge": 16.0}}, "ground_state": {"method": "r²SCAN", "program": "our DFT code", "energy_above_hull_meV_per_atom": 97, "magnetic_order": "ferrimagnetic"}, "notes_on_the_results": {"notes": ["The remaining notes are on the crystal's structure and ground state.", "The crystal's relaxation began in space group P6_3/mmc with 6 atoms in the primitive cell, and didn't keep that symmetry.", "The crystal lies 97 meV per atom above another structure of this formula, one built by analogy with a form of MnNiGe, in space group Pnma.", "Against the structure on which the magnetic orders were first compared, the lowest one's relaxation strains the crystal by up to 1.3% and shifts atoms by up to 0.26 Å."]}, "run_times": {"this_property": ["Our DFT code, r²SCAN single point with Bader charges (6 atoms, 1,152 k-points, spin-polarised): 39 s on 4 vCPUs (AMD EPYC)."]}}